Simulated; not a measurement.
{"formula": "NaAuO", "space_group": "I4/mmm", "property": "relaxed structure and formation energy", "method": {"name": "r²SCAN", "program": "dft", "known_error": "On oxides and halides in our tests, it missed measured formation enthalpies by 0.07 eV per atom and volumes by 1% on average. Its competing phases and elements may have used any of our builds. Put on one zero, their energies agreed within 0.13 meV per atom in nine of ten, but about one magnetic run in fifty ended in another state."}, "notes": ["A learned potential took the relaxation's first steps, and DFT finished it. No distortion of lower symmetry was looked for, except any that an order of spins or orbitals brings, so the crystal may be unstable against one.", "The values with spin–orbit coupling rest on a further run, with no atom moved. All the others leave it out.", "The hull is built from a list of measured and predicted phases of these elements, in the same method. Most of those were relaxed by a learned potential and then loosely by DFT, which in a few left the potential's cell as it was.", "In our tests the cohesive energies of 22 transition metals missed by 0.4 eV per atom on average, and a compound carries its elements' errors in proportion.", "The formation energy is relative to bcc Na, fcc Au and O₂ molecules.", "Our list of phases has no other structure of this formula, so none was compared.", "In our tests on compounds of Rh, Ir, Pd, Pt or Au with oxygen or a halogen, the gap in r²SCAN was typically 30 to 50% narrower than HSE06's, which may itself be too wide.", "With spin–orbit coupling a gap in r²SCAN is usually too narrow, so it needn't be nearer the real one than the gap without."], "structure": {"cell": {"a": 9.278, "c": 4.697}, "sites": [["Na", "8i", 0.3297, 0, 0], ["Au", "8h", 0.3383, 0.3383, 0], ["O", "8j", 0.1891, 0.5, 0]], "relaxed_in": "r²SCAN", "before_relaxation": {"source": "a calculated one, made by putting other elements into a structure from the Materials Project or the Crystallography Open Database and relaxing it with the learned potential PET-OMat", "space_group": "I4/mmm", "cell": {"a": 9.42, "c": 4.786}, "sites": [["Na", "8i", 0.3282, 0, 0], ["Au", "8h", 0.3396, 0.3396, 0], ["O", "8j", 0.191, 0.5, 0]]}}, "values": {"formation_energy_eV_per_atom": -0.935, "energy_above_hull_meV_per_atom": 3, "cohesive_energy_eV_per_atom": 3.38, "band_gap_eV": 1.63, "gap_is_direct": false, "least_direct_gap_eV": 2.02, "density_g_per_cm3": 7.75, "volume_Å3_per_atom": 16.85, "magnetic_order": "none", "formation_energy_with_spin_orbit_eV_per_atom": -0.929, "band_gap_with_spin_orbit_eV": 1.49, "least_direct_gap_with_spin_orbit_eV": 1.69, "dimensions_of_bonding": 3, "is_polar": false, "nearest_neighbours_Å": {"Au–O": 2.04, "Na–O": 2.35}, "neighbours": {"Na": "4 O (2 at 2.35 and 2 at 2.36 Å) [NaO₄, with angles of 93, 96 and 172°]", "Au": "2 O at 2.04 Å (175° apart) and 2 Au at 3.00 Å", "O": "2 Au at 2.04 Å (95° apart) and 4 Na (2 at 2.35 and 2 at 2.36 Å) [OAu₂Na₄ octahedron, angles 84 to 95°]"}, "shortest_distances_of_other_pairs_Å": {"Na–Au": 3.14, "Na–Na": 3.16}, "lowest_mixture_of_other_formulas": [{"formula": "Na3AuO3", "space_group": "P4_2/mnm", "share_of_atoms": 0.778, "formation_energy_eV_per_atom": -1.205, "structure_is_from": "the Materials Project"}, {"formula": "Au", "share_of_atoms": 0.222}], "energy_above_that_mixture_meV_per_atom": 3}, "notes_on_the_results": {"notes": ["Through its 4 O, Na shares edges with 5 Na, and corners with 2 Na (Na–O–Na 172°). That count leaves out Au.", "The relaxed crystal is itself among the listed phases, one built by analogy with a form of NaAgO.", "No moments survive from a start with parallel spins.", "The band gap is indirect, from the zone-boundary point k = (1, 0, 0) to a point near k = (0, 0, 0.52). The least direct gap lies at Γ. Here k is in the reciprocal axes of the conventional cell."]}, "run_times": {"relaxation_and_ground_state": ["r²SCAN single point, 3 runs (12 atoms): from 7 s (45 k-points) to 34 s (180 k-points) on 4 vCPUs (Intel Xeon), summing to 54 s.", "r²SCAN relaxation (12 atoms, 45 k-points, 6 steps): 12 s on 4 vCPUs (Intel Xeon).", "r²SCAN single point with band energies, 3 runs (12 atoms, 45 k-points): from 12 s (bands at 21 k-points) to 22 s (bands at 29 k-points) on 4 vCPUs (Intel Xeon), summing to 50 s.", "r²SCAN+SOC single point with band energies, 2 runs (12 atoms, 45 k-points): 10 s (bands at 10 k-points) and 12 s (with a search for the band edges over many further k-points) on 16 vCPUs (Intel Xeon).", "Together these used 14 vCPU-minutes."]}}